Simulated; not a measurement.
{"formula": "NiCoTe2", "space_group": "P-4m2", "property": "magnetic ordering temperature, exchange couplings and magnons", "method": {"name": "r²SCAN linear response, with a classical Monte Carlo", "program": "The DFT code and UppASD 6.0.2"}, "notes": ["The spins are turned slightly, with all the electrons free to relax, and the energy is mapped on E = −Σ J e·e over pairs of unit vectors, so a positive J favours parallel spins.", "The Curie–Weiss temperature is much rougher than an ordering temperature, and can have the wrong sign where couplings compete.", "A coupling's neighbours are the number of such pairs that an atom of its first site has, on average.", "The values leave out spin–orbit coupling.", "The remaining notes are on the crystal's structure and ground state.", "r²SCAN+rVV10 can give a metal moments that are too large, or that the real one lacks, and can choose the wrong order.", "r²SCAN puts the magnetic metals Cr, Fe and Co too low in energy beside many of their compounds, so this crystal's energy above the hull may be too high."], "caution": "Some of these results are doubtful; see the notes after them.", "structure": {"cell": {"a": 3.78, "c": 6}, "sites": [["Ni", "1a", 0, 0, 0], ["Co", "1b", 0.5, 0.5, 0], ["Te", "2g", 0, 0.5, 0.2716]], "relaxed_in": "r²SCAN+rVV10", "starting_structure": "a calculated one from the Alexandria database"}, "values": {"neel_temperature_K": 492, "mean_field_temperature_K": 606, "curie_weiss_temperature_K": -89, "model_keeps_the_order": true, "magnon_bandwidth_meV": 223, "fastest_magnon_speed_km_per_s": 75, "slowest_magnon_speed_km_per_s": 39, "mean_spins_with_what_they_induce_μB": {"Co": 1.93}, "chief_couplings": [{"pair": "Co–Co", "distance_Å": 3.78, "neighbours": 4, "spins": "opposed", "J_meV": -14.9}, {"pair": "Co–Co", "distance_Å": 5.35, "neighbours": 4, "spins": "parallel", "J_meV": 15.0}, {"pair": "Co–Co", "distance_Å": 6.0, "neighbours": 2, "spins": "opposed", "J_meV": 1.0}, {"pair": "Co–Co", "distance_Å": 7.56, "neighbours": 4, "spins": "parallel", "J_meV": 1.7}, {"pair": "Co–Co", "distance_Å": 8.04, "neighbours": 8, "spins": "opposed", "J_meV": -0.8}, {"pair": "Co–Co", "distance_Å": 8.45, "neighbours": 8, "spins": "opposed", "J_meV": -0.9}, {"pair": "Co–Co", "distance_Å": 9.65, "neighbours": 8, "spins": "opposed", "J_meV": -2.3}]}, "ground_state": {"method": "r²SCAN+rVV10", "program": "dft", "energy_above_hull_meV_per_atom": 107, "magnetic_order": "antiferromagnetic"}, "notes_on_the_results": {"notes": ["With all its spins parallel, the crystal lies 38 meV per spin above this order in r²SCAN+rVV10, which is far less than in the model. So its spins don't follow the model, and none of these values can be relied on.", "In this calculation it is a metal.", "All of one atom's couplings add up to: Co +157 meV. In such a sum each counts as positive where it favours this order. The model fades them out between 12 and 24 Å, and each sum is of the faded ones, though the chief couplings are given whole. In the model, parallel spins lie 90 meV per spin above this order, with the structure held.", "In the model this order is stable against every small turn, so no spiral, canting or other order lies lower.", "The magnons are from linear spin-wave theory without anisotropy. The higher magnons would be broadened by the electrons' spin flips.", "The response is on a k-mesh of 512 points, with a smearing of 0.1 eV.", "A metal's distant couplings converge slowly. In our test on 142 metals of up to 16 atoms, by the force theorem, a k-mesh 1.5 times as fine, with the couplings faded out by 36 Å, changed the mean-field temperature by a median 1%. It changed those stiffnesses and magnon speeds that we would give as values by a median 3%, and one in ten by over 14%, and it reversed the order's stability against small turns in 9 of the metals."]}, "run_times": {"this_property": ["r²SCAN single point (8 atoms, 75 k-points, spin-polarised, light settings): 11 s on 4 vCPUs (AMD EPYC).", "r²SCAN single point with exchange couplings (8 atoms, 512 k-points, spin-polarised): 11 min on 8 vCPUs (Intel Xeon).", "UppASD, classical Heisenberg Monte Carlo temperature scan with the model's ground state and spin waves (2 spins and 678 couplings per cell, supercells of some thousands of spins): 5.0 min on 2 vCPUs (AMD EPYC).", "Together these used 98 vCPU-minutes."]}}